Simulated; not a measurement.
{"molecule": "Zn(OH)(Me-amd)", "what": "The cross section and rate for the ionisation of (N,N'-dimethylacetamidinato)(hydroxo)zinc by electrons, with its polarisability, in the gas", "formula": "C4H10N2OZn", "ligands": {"OH": "hydroxo", "Me-amd": "N,N'-dimethylacetamidinato"}, "about": "Each species is calculated as one molecule in vacuum, in its lowest form found. Molecules are chosen to fill series, and some have never been made.", "series": ["The ions of M(OH)(Me-amd), in the gas", "The ions of Zn(Me-amd)X, in the gas", "The ions of Zn(OH)X, in the gas", "The ions of Zn(OH)₂₋ₙ(Me-amd)ₙ, in the gas"], "method": {"structure": "The lowest form found of the neutral, a singlet, from starts that the learned potential OrbMol-v2 proposed. It was relaxed in ωB97X-D3(BJ), in PySCF.", "cross_section": "The binary-encounter-Bethe (BEB) model of Kim and Rudd (Phys. Rev. A 50, 3954), a formula with no fitted constant, on the binding and kinetic energies of Hartree–Fock orbitals from PySCF 2.15.1. Those are in def2-TZVP. The level with the largest share (100%) of the orbital that ωB97X-D3(BJ)'s ion lacks is moved to ωB97M-V's vertical ionisation energy, as is any that lies above that, and the others keep Hartree–Fock's energies, which are often too deep. The rates depend strongly on those levels, so they're rougher than the peak. It's the total over all the ions that a collision gives, but leaves out excitation followed by autoionisation. Orbitals of like energies are listed together. Atoms beyond Ne have that basis uncontracted, and SBKJC core potentials, after Huo and Kim (Chem. Phys. Lett. 319, 576). Ionisation from those cores is left out.", "on_G₀W₀'s_levels": "The same sum, on ωB97X-D3(BJ)'s orbitals in that basis, with their binding energies from PySCF's G₀W₀ (density-fitted, by analytic continuation), and with no level moved. Each estimates a band of the photoelectron spectrum, without spin–orbit coupling, though beyond about 20 eV a real band often breaks up into satellites. Levels that DFT puts deeper than 40 eV only keep DFT's energies, and are marked so. A level's make-up is Löwdin's, in the free atoms' orbitals.", "dipole_and_polarisability": "ωB97M-V without its VV10 term, in PySCF, with all electrons in x2c-TZVPPall and diffuse functions. The polarisability is the electronic part alone, from the dipole in small static fields."}, "checks_against_measurements": ["On 13 measured peak cross sections of main-group molecules (etchants, CO2 and halides of Si, Ga, Ge and Sn), BEB on Hartree–Fock's levels is off by a mean of 1.54 Å² (20.6%), and it misses the limits that were set beforehand (20% in values, 50% in their differences, and 85% of those with the right sign). Its mean signed error is -9.8%, and its largest is 3.71 Å². Its differences between related molecules are 38% off, and 10 of the 11 that are clearly not zero have the right sign. On those 13, BEB on G₀W₀'s levels is off by 22.7%, and misses the limits too. On 7 more (alcohols, oxides of nitrogen and C2H2), which are too few to judge, the two are off by 12.5% and 20.6%, or 16.1% and 19.5% with a rough value for SiMe4.", "The rates, and the cross sections away from the peak, aren't checked.", "On 240 measured photoelectron bands up to 20 eV, of 50 small closed-shell molecules with no metal (matched in order), G₀W₀ is off by a mean of 0.24 eV (1.6%) and at most 1.0 eV, which passes the limit of 3% that was set beforehand. On 58 measured first bands of closed shells, many with heavy atoms, G₀W₀ is off by a mean of 0.15 eV (1.3%) and at most 0.5 eV, which passes the limit of 3% that was set beforehand. Radicals' aren't checked.", "On 16 measured polarisabilities (of hydrides, halides, three metallocenes and OsO4), ωB97M-V is off by a mean of 0.31 Å³ (3.6%), which passes the limit of 6% that was set beforehand, as do its trends. It had no case like this one, so this counts as unchecked."], "vertical_ionisation_energy_eV": {"ωB97M-V": 7.84, "PBE0-D3(BJ)": 7.71, "r²SCAN-D4": 7.63, "B2GP-PLYP-D3(BJ)": 7.91}, "Hartree–Fock_orbitals_[binding_eV,kinetic_eV,electrons]": [[8.8, 45.6, 2, "moved to the ionisation energy"], [11.5, 63.0, 4], [11.7, 54.2, 2], [12.6, 51.2, 2], [12.7, 35.6, 2], [14.7, 39.1, 2], [15.2, 33.5, 2], [15.4, 27.7, 2], [15.6, 41.5, 2], [15.7, 57.0, 2], [15.9, 27.0, 2], [17.1, 28.8, 2], [17.8, 39.4, 2], [17.8, 49.1, 2], [19.4, 56.3, 2], [20.9, 277.6, 8], [20.9, 300.7, 2], [24.1, 47.2, 2], [26.2, 39.1, 2], [27.4, 38.5, 2], [31.3, 50.5, 2], [33.6, 73.4, 2], [34.6, 49.2, 2], [105.3, 151.0, 6], [157.5, 79.1, 2], [306.7, 436.0, 8], [422.7, 601.9, 4], [557.4, 794.5, 2]], "BEB_cross_section_Å²": {"8 eV": 0.0282, "10 eV": 0.409, "12 eV": 0.838, "15 eV": 2.16, "20 eV": 5.5, "30 eV": 11.0, "50 eV": 16.2, "70 eV": 17.8, "100 eV": 17.8, "200 eV": 14.9, "500 eV": 9.28, "1000 eV": 5.8}, "its_peak": {"eV": 84, "Å²": 18.0}, "BEB_rate_coefficient_for_Maxwellian_electrons_m³_per_s": {"kT = 2 eV": {"value": 5.4e-16, "with_the_methods'_highest_and_lowest_ionisation_energies": [5.2e-16, 6e-16]}, "kT = 3 eV": {"value": 3.5e-15, "with_the_methods'_highest_and_lowest_ionisation_energies": [3.5e-15, 3.8e-15]}, "kT = 5 eV": {"value": 2.1e-14, "with_the_methods'_highest_and_lowest_ionisation_energies": [2.1e-14, 2.2e-14]}, "kT = 10 eV": {"value": 1.1e-13, "with_the_methods'_highest_and_lowest_ionisation_energies": [1.1e-13, 1.1e-13]}}, "on_G₀W₀'s_levels": {"G₀W₀_levels_[binding_eV,kinetic_eV,electrons,make-up]": [[8.1, 48.7, 2, "85% N 2p"], [10.2, 69.7, 2, "94% O 2p"], [10.2, 79.2, 2, "47% O 2p, 29% N 2p"], [10.5, 67.4, 2, "50% N 2p"], [11.5, 48.1, 2, "29% N 2p, 26% O 2p"], [11.8, 39.4, 2, "41% C 2p, 35% N 2p"], [13.7, 54.6, 2, "48% C 2p, 25% H 1s"], [14.2, 35.1, 2, "53% C 2p, 31% H 1s"], [14.2, 106.4, 2, "43% O 2p, 20% Zn 3d"], [14.5, 29.3, 2, "58% C 2p, 35% H 1s"], [14.6, 34.3, 2, "57% C 2p, 29% H 1s"], [14.9, 30.9, 2, "54% C 2p, 31% H 1s"], [15.8, 116.0, 2, "40% C 2p, 32% Zn 3d"], [15.8, 180.2, 2, "53% Zn 3d, 21% C 2p"], [16.2, 115.8, 2, "30% C 2p, 30% Zn 3d"], [16.3, 294.7, 4, "96% Zn 3d"], [16.4, 198.4, 2, "64% Zn 3d"], [17.0, 126.1, 4, "36% Zn 3d, 24% C 2p"], [17.5, 54.6, 2, "34% C 2p"], [21.4, 44.4, 2, "31% C 2s, 29% H 1s"], [23.2, 39.3, 2, "39% C 2s, 25% H 1s"], [23.9, 39.7, 2, "50% C 2s, 26% H 1s"], [26.6, 50.9, 2, "44% N 2s, 25% C 2p"], [28.9, 73.9, 2, "76% O 2s"], [29.3, 49.7, 2, "41% N 2s, 34% C 2s"], [89.7, 150.3, 6, "100% Zn 3p", "DFT's"], [136.9, 78.7, 2, "99% Zn 3s", "DFT's"], [280.6, 435.5, 8, "99% C 1s", "DFT's"], [391.7, 601.4, 4, "100% N 1s", "DFT's"], [521.3, 793.9, 2, "100% O 1s", "DFT's"]], "BEB_cross_section_Å²": {"10 eV": 0.321, "12 eV": 1.06, "15 eV": 2.74, "20 eV": 6.59, "30 eV": 12.4, "50 eV": 17.8, "70 eV": 19.4, "100 eV": 19.6, "200 eV": 16.6, "500 eV": 10.4, "1000 eV": 6.55}, "its_peak": {"eV": 86, "Å²": 19.7}, "BEB_rate_coefficient_for_Maxwellian_electrons_m³_per_s": {"kT = 2 eV": 5.9e-16, "kT = 3 eV": 4.1e-15, "kT = 5 eV": 2.5e-14, "kT = 10 eV": 1.3e-13}, "agreement": "Its first level, at 8.09 eV, is 3% above ωB97M-V's vertical ionisation energy. Its peak is 9% above that on Hartree–Fock's levels, and its rate at kT = 3 eV is 17% above theirs."}, "in_ωB97M-V": {"dipole_moment_D": 4.34, "mean_polarisability_Å³": 14.0}, "atoms_in_ωB97X-D3(BJ)_Å": "Zn 0.000 0.000 0.000; O 1.402 -1.082 -0.344; H 1.522 -1.796 0.288; C -1.090 2.617 -1.718; N -1.009 1.610 -0.684; C -1.849 1.533 0.340; C -3.003 2.468 0.578; N -1.568 0.525 1.160; C -2.351 0.243 2.341; H -0.274 2.454 -2.435; H -2.038 2.572 -2.285; H -0.977 3.644 -1.323; H -3.943 1.897 0.619; H -3.087 3.234 -0.202; H -2.884 2.967 1.553; H -3.403 -0.006 2.106; H -1.919 -0.624 2.861; H -2.359 1.085 3.058", "run_times": ["ωB97X-D3(BJ) relaxations of a neutral species, with its vibrations, and its single points in four functionals and with spin–orbit coupling, and its ions at that structure, its Hartree–Fock orbitals and its dipole in small fields, in PySCF (18 atoms): 938 s on 8 vCPUs (AMD EPYC).", "ωB97X-D3(BJ) single points of a neutral and its cation, with the neutral's Hartree–Fock orbitals and G0W0 levels, in PySCF (18 atoms): 106 s on 8 vCPUs (AMD EPYC)."]}